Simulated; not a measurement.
{"formula": "HgGa2S4", "space_group": "I-4", "property": "the gap and the moments in a hybrid functional", "method": {"name": "a hybrid functional, starting from the crystal as relaxed in r²SCAN", "program": "dft", "settings": {"hybrid": "B3LYP"}, "run_in": "B3LYP", "as_run": ["The DFT code calculated the crystal as relaxed in r²SCAN, with no atom moved, in B3LYP, which has 20% exact exchange at every range, with parameters fitted to molecules."], "in_general": "Bands and any moments are made self-consistent in the hybrid from the ground state's magnetic order, with atoms held and without spin–orbit coupling. The less a crystal screens, the more exact exchange it needs. In our tests against 125 nonmagnetic solids' measured gaps, HSE06 was mostly nearer where PBE0 gave under 5 eV, which averaged 0.5 too wide. PBE0 was nearer above. Beyond 6.5 eV both fell short. The DFT code gives the levels and the moments, and our own scripts find the band edges among them."}, "notes": ["The DFT code calculated the crystal as relaxed in r²SCAN, with no atom moved, in B3LYP, which has 20% exact exchange at every range, with parameters fitted to molecules."], "structure": {"cell": {"a": 5.588, "c": 10.26}, "sites": [["Hg", "2a", 0, 0, 0], ["Ga", "2b", 0, 0, 0.5], ["Ga", "2c", 0, 0.5, 0.25], ["S", "8g", 0.2306, 0.2269, 0.6365]], "relaxed_in": "r²SCAN", "starting_structure": "a measured one from the Crystallography Open Database"}, "values": {"band_gap_by_B3LYP_in_eV": 2.92}, "notes_on_the_results": {"notes": ["Band gap (B3LYP): 2.92 eV, direct, at Γ. r²SCAN's own gap is 2.05 eV, and direct."]}, "run_times": {"this_calculation": ["B3LYP single point with band energies (7 atoms, 4×4×4 k-mesh, bands at 1 k-point): 33 s on 16 vCPUs (Intel Xeon)."]}}